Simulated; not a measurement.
{"formula": "CeNb2VO8", "space_group": "Cmmm", "property": "relaxed structure and formation energy", "method": {"name": "r²SCAN+U (U = 1 eV on Ce and 1 eV on V)", "program": "dft", "known_error": "On oxides and halides of Ce and uranium in our tests, it missed measured formation enthalpies by 0.04 eV per atom on average."}, "notes": ["A learned potential took the relaxation's first steps, and DFT finished it. No distortion of lower symmetry was looked for, except any that an order of spins or orbitals brings, so the crystal may be unstable against one.", "The hull is built from a list of measured and predicted phases of these elements, in the same method. Most of those were relaxed by a learned potential and then loosely by DFT, which in a few left the potential's cell as it was.", "The energies of the metals with a U, and of O₂, F₂ and Cl₂, each have a shift that is fitted to measured formation enthalpies.", "The states at the Fermi level are averaged over about 0.1 eV.", "A label such as O1 counts that element's sites, in the structure's order.", "The formation energy is relative to Ce's fitted energy, bcc Nb, V's fitted energy and O₂'s fitted energy.", "Our list of phases has no other structure of this formula, so none was compared.", "The electrons with a U may settle in several states, and this is the lowest that a search found in this cell. The moment on Ce is the spin alone, without the orbital moment, which opposes the spin and is usually larger.", "r²SCAN+U can choose the wrong magnetic order, or give one to a crystal that really has none."], "caution": "Some of these results are doubtful; see the notes after them.", "structure": {"cell": {"a": 6.74, "b": 6.988, "c": 6.382}, "sites": [["Ce", "2a", 0, 0, 0], ["Nb", "4l", 0, 0.5, 0.2617], ["V", "2d", 0, 0, 0.5], ["O", "4i", 0, 0.3276, 0], ["O", "4j", 0, 0.303, 0.5], ["O", "8o", 0.2123, 0, 0.283]], "relaxed_in": "r²SCAN+U (U = 1 eV on Ce and 1 eV on V)", "before_relaxation": {"source": "a calculated one from the Alexandria database", "space_group": "Cmmm", "cell": {"a": 6.847, "b": 7.028, "c": 6.41}, "sites": [["Ce", "2a", 0, 0, 0], ["Nb", "4l", 0, 0.5, 0.2644], ["V", "2d", 0, 0, 0.5], ["O", "4i", 0, 0.3227, 0], ["O", "4j", 0, 0.2977, 0.5], ["O", "8o", 0.2093, 0, 0.2758]]}}, "values": {"formation_energy_eV_per_atom": -3.024, "energy_above_hull_meV_per_atom": 148, "band_gap_eV": 0.0, "states_at_fermi_level_per_eV_per_atom": 0.54, "unenhanced_sommerfeld_coefficient_mJ_per_K2_per_mol_of_atoms": 1.28, "density_g_per_cm3": 5.58, "volume_Å3_per_atom": 12.52, "magnetic_order": "ferromagnetic", "kind_of_order_is_decided_in_this_method": false, "net_moment_μB_per_formula_unit": 3.0, "dimensions_of_bonding": 3, "is_polar": false, "nearest_neighbours_Å": {"Nb–O": 1.94, "V–O": 1.99, "Ce–O": 2.29}, "neighbours": {"Ce": "6 O (2 at 2.29 and 4 at 2.30 Å) [CeO₆ octahedron, angles 77 to 103°]", "Nb": "6 O (2 at 1.94, 2 at 2.05 and 2 at 2.06 Å) [NbO₆ octahedron, angles 72 to 102°]", "V": "6 O (4 at 1.99 and 2 at 2.12 Å) [VO₆ octahedron]", "O1": "2 Nb at 2.06 Å (108° apart) and 1 Ce at 2.29 Å", "O2": "2 Nb at 2.05 Å and 1 V at 2.12 Å", "O3": "1 Nb at 1.94 Å, 1 V at 1.99 Å (Nb–O–V 140°) and 1 Ce at 2.30 Å"}, "shortest_distances_of_other_pairs_Å": {"Nb–Nb": 3.04, "Ce–V": 3.19, "Nb–V": 3.7, "Ce–Nb": 3.76}, "lowest_mixture_of_other_formulas": [{"formula": "CeNbO4", "space_group": "C2/c", "share_of_atoms": 0.5, "formation_energy_eV_per_atom": -3.511, "structure_is_from": "the Materials Project"}, {"formula": "NbVO4", "space_group": "C2/m", "share_of_atoms": 0.5, "formation_energy_eV_per_atom": -2.834, "structure_is_from": "OQMD"}], "energy_above_that_mixture_meV_per_atom": 148}, "notes_on_the_results": {"notes": ["Through its 6 O, Ce shares edges with 2 V, and corners with 8 Nb. Through its 6 O, Nb shares edges with 2 Nb, and corners with 4 Ce and 4 V. Through its 6 O, V shares edges with 2 Ce, and corners with 8 Nb.", "The magnetic order is undecided, since the lowest states are too close to rank with confidence.", "Occupations of the f and d shells' natural orbitals, out of 1 for each spin, with U = 1 eV on Ce and 1 eV on V: Ce, majority 0.70, 0.06 × 3, 0.02 × 2, 0.01 and minority 0.05, 0.04, 0.03, 0.02 × 2, 0.01, 0.00; V, majority 0.96, 0.94, 0.26, 0.25, 0.14 and minority 0.22, 0.19, 0.09, 0.08, 0.07.", "Its Fermi level lies about 0.3 eV above a gap of about 0.7 eV, with 1 electron between them for every 12 atoms.", "The crystal comes out as a metal with its U, which suits insulators: a U favours moments, and an order of charges or orbitals that would open a gap can be missed."]}, "run_times": {"relaxation_and_ground_state": ["The learned potential PET-OMat, first guess at the structure, which DFT may not use (12 atoms): 9 s on 4 vCPUs (AMD EPYC).", "r²SCAN+U single point, 10 runs (12 atoms): from 9 s (32 k-points, spin-polarised, light settings) to 36 s (72 k-points, spin-polarised) on 4 vCPUs, summing to 3.6 min.", "r²SCAN+U single point, 13 runs (spin-polarised): from 15 s (24 atoms, 96 k-points, light settings) to 2.1 min (48 atoms, 192 k-points) on 16 vCPUs, summing to 11 min.", "r²SCAN+U search for the lowest filling of the orbitals, 2 runs (12 atoms, 3×3×3 k-mesh, spin-polarised, light settings): 8 to 26 s each on 4 vCPUs (AMD EPYC).", "r²SCAN+U relaxation, 2 runs (spin-polarised): 63 s (12 atoms, 256 k-points, 8 steps) and 2.3 min (24 atoms, 128 k-points, 5 steps) on 16 vCPUs.", "r²SCAN+U single point with band energies, 3 runs (12 atoms, 768 k-points, spin-polarised): from 31 s (bands at 22 k-points) to 56 s (bands at 14 k-points) on 16 vCPUs, summing to 2.1 min.", "Together these used 4.7 vCPU-hours."]}}